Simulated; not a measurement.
{"formula": "WMo2S6", "space_group": "P3m1", "property": "spin–orbit splittings at the band edges", "method": {"name": "r²SCAN with spin–orbit coupling", "program": "dft", "known_error": "In our tests on 11 semiconductors with no atom heavier than tellurium, r²SCAN's split-off energies were typically 5% under the measured ones (in Carrier and Wei, arXiv:cond-mat/0403409), while its gaps are usually too narrow, and its spin splittings have had only one test against measurement (Sakano et al., arXiv:1205.3005)."}, "notes": ["The bands, and so the gap, were made self-consistent with spin–orbit coupling, with no atom moved.", "Coordinates of k are in the reciprocal axes of the conventional cell."], "caution": "The crystal's structure or ground state is in some doubt; see the notes after the results.", "structure": {"cell": {"a": 3.171, "c": 19.266}, "sites": [["W", "1a", 0, 0, 0], ["Mo", "1a", 0, 0, 0.3538], ["Mo", "1b", "1/3", "2/3", 0.6765], ["S", "1a", 0, 0, 0.5958], ["S", "1a", 0, 0, 0.7573], ["S", "1b", "1/3", "2/3", 0.0811], ["S", "1b", "1/3", "2/3", 0.273], ["S", "1b", "1/3", "2/3", 0.4346], ["S", "1b", "1/3", "2/3", 0.9189]], "relaxed_in": "r²SCAN+rVV10", "starting_structure": "a calculated one from the Alexandria database"}, "values": {"r²SCAN_gap_without_the_coupling_eV": 1.09, "r²SCAN_gap_with_the_coupling_eV": 1.07, "valence_top_at": "A", "conduction_bottom_at": "near k = (0.33, 0.33, 0.04)", "valence_spin_splitting_meV": 0, "valence_spin_splitting_coefficient_α_eV_Å": "under 0.05", "conduction_spin_splitting_meV": 3}, "ground_state": {"method": "r²SCAN+rVV10", "program": "dft", "energy_above_hull_meV_per_atom": 8, "magnetic_order": "none"}, "notes_on_the_results": {"notes": ["Without the coupling, neither edge is a threefold level that lies clear of the other bands, so no split-off energy is given.", "Spins at the valence edge: the band's two branches lie within 1 meV of each other. Near A they have no splitting that is linear in k, or one with a coefficient under 0.05 eV Å. The fit gives about 0.007, which is too small to be resolved here.", "Spins at the conduction edge: the band's two branches lie 2.8 meV apart. The edge is a valley away from the k-points at which time reversal makes them meet, so it has no linear coefficient.", "The remaining notes are on the crystal's structure and ground state.", "At its size, the gap in r²SCAN+rVV10 is typically 20 to 40% too narrow, by our tests, and can be under half the real one."]}, "run_times": {"this_property": ["r²SCAN single point, 2 runs (9 atoms): 6 s (98 k-points) and 19 s (288 k-points) on 4 vCPUs (AMD EPYC).", "r²SCAN single point with band energies, 2 runs (9 atoms, 98 k-points): 8 s (bands at 23 k-points) and 24 s (bands at 72 k-points) on 4 vCPUs (AMD EPYC).", "r²SCAN+SOC single point with band energies (9 atoms, 98 k-points, with a search for the band edges over many further k-points): 18 s on 16 vCPUs (AMD EPYC).", "Together these used 8.6 vCPU-minutes."]}}